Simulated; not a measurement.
{"formula": "TaRu3", "space_group": "Pm-3m", "property": "relaxed structure and formation energy", "method": {"name": "r²SCAN", "program": "dft", "known_error": "On alloys and other crystals with few anions or none in our tests, it missed measured formation enthalpies by 0.05 eV per atom and volumes by 1.5% on average. Its competing phases and elements may have used one too. Put on one zero, their energies agreed within 0.13 meV per atom in nine of ten, but about one magnetic run in fifty ended in another state."}, "notes": ["A learned potential took the relaxation's first steps, and DFT finished it. No distortion of lower symmetry was looked for, except any that an order of spins or orbitals brings, so the crystal may be unstable against one.", "The values with spin–orbit coupling rest on a further run, with no atom moved. All the others leave it out.", "The hull is built from a list of measured and predicted phases of these elements, in the same method. Most of those were relaxed by a learned potential and then loosely by DFT, which in a few left the potential's cell as it was.", "In our tests the cohesive energies of 22 transition metals missed by 0.4 eV per atom on average, and a compound carries its elements' errors in proportion.", "The states at the Fermi level are averaged over about 0.1 eV.", "The formation energy is relative to bcc Ta and hcp Ru.", "The relaxed crystal is itself among the listed phases, one from the Materials Project."], "values": {"formation_energy_eV_per_atom": -0.202, "energy_above_hull_meV_per_atom": 65, "cohesive_energy_eV_per_atom": 6.91, "band_gap_eV": 0.0, "states_at_fermi_level_per_eV_per_atom": 1.02, "unenhanced_sommerfeld_coefficient_mJ_per_K2_per_mol_of_atoms": 2.41, "density_g_per_cm3": 13.85, "volume_Å3_per_atom": 14.51, "magnetic_order": "none", "list_of_orders": [{"order": "parallel spins", "energy_meV_per_magnetic_atom": -1.1}, {"order": "no moments", "energy_meV_per_magnetic_atom": 0}], "formation_energy_with_spin_orbit_eV_per_atom": -0.205, "band_gap_with_spin_orbit_eV": 0.0, "states_at_fermi_level_with_spin_orbit_per_eV_per_atom": 1.03, "dimensions_of_bonding": 3, "is_polar": false, "nearest_neighbours_Å": {"Ta–Ru": 2.74}, "neighbours": {"Ta": "12 Ru at 2.74 Å [cuboctahedron]", "Ru": "4 Ta at 2.74 Å and 8 Ru at 2.74 Å [cuboctahedron]"}, "shortest_distances_of_other_pairs_Å": {"Ta–Ta": 3.87}, "lowest_mixture_of_other_formulas": [{"formula": "Ta3Ru5", "space_group": "Pbam", "share_of_atoms": 0.667, "formation_energy_eV_per_atom": -0.401, "structure_is_by_analogy": true}, {"formula": "Ru", "share_of_atoms": 0.333}], "energy_above_that_mixture_meV_per_atom": 65}, "structure": {"cell": {"a": 3.872}, "sites": [["Ta", "1a", 0, 0, 0], ["Ru", "3c", 0, 0.5, 0.5]], "relaxed_in": "r²SCAN", "before_relaxation": {"source": "a calculated one from the Materials Project", "space_group": "Pm-3m", "cell": {"a": 3.878}, "sites": [["Ta", "1a", 0, 0, 0], ["Ru", "3c", 0, 0.5, 0.5]]}}, "notes_on_the_results": {"notes": ["Another structure of this formula, one from the Materials Project in space group P6_3/mmc, lies 11 meV per atom above the crystal.", "This is the lowest state found from seven collinear starts. The list's distances and energies, per Ru, are from rougher runs with fewer k-points, on the structure relaxed from parallel spins. With the two compared states relaxed and with the full k-points, the lowest of them loses its moments."]}, "run_times": {"relaxation_and_ground_state": ["r²SCAN single point, 16 runs: from 2 s (4 atoms, 9×9×9 k-mesh, light settings) to 28 s (8 atoms, 432 k-points, spin-polarised, light settings) on 4 vCPUs, summing to 1.9 min.", "r²SCAN relaxation, 5 runs (4 atoms): from 5 s (3,456 k-points, 2 steps) to 18 s (3,456 k-points, spin-polarised, 2 steps) on 4 vCPUs, summing to 52 s.", "r²SCAN relaxation (4 atoms, 3,456 k-points, spin-polarised, 2 steps): 6 s on 16 vCPUs (AMD EPYC).", "r²SCAN single point with band energies (4 atoms, 686 k-points, bands at 140 k-points): 7 s on 4 vCPUs (Intel Xeon Platinum 8259CL).", "r²SCAN single point with density of states (4 atoms, 2,916 k-points): 7 s on 4 vCPUs (Intel Xeon 6975P-C).", "r²SCAN+SOC single point with density of states (4 atoms, 2,916 k-points): 7 s on 4 vCPUs (AMD EPYC 9R05).", "Together these used 14 vCPU-minutes."]}}